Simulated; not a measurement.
{"formula": "Co3Pd5", "space_group": "P4/mmm", "property": "Bader charges", "method": {"name": "r²SCAN, with Bader's analysis of the density", "program": "our DFT code", "known_error": "In our tests on over 100 crystals, our DFT code's and VASP's mean charges of an element differed by 0.01 e in the median, and by about 0.3 e at most, in perchlorates, where our DFT code's match a calculation with all the electrons."}, "notes": ["Sites are numbered by element in the order of the structure's list, and are given only where an element's atoms differ by 0.05 e or more.", "A Bader charge is not an oxidation state: in a salt it's usually smaller, and in an alloy it also counts how the atoms share the space.", "Our own script averages the atoms' charges, and gives any maximum of the density on a bond between two like atoms of a non-metal or metalloid to those atoms.", "Electrons between the atoms, as in an electride, count as an atom's unless the density has a maximum there.", "The remaining notes are on the crystal's structure and ground state.", "r²SCAN puts the magnetic metals Cr, Fe and Co too low in energy beside many of their compounds, so one that has been made can seem unstable, most of all where that element is among its competing phases.", "r²SCAN can give a metal moments that are too large, or that the real one lacks, and can choose the wrong order."], "values": {"mean_charges_e": {"Co": 0.46, "Pd": -0.27}, "charges_of_unlike_sites_e": {"Pd1": -0.41, "Pd2": -0.24, "Pd3": -0.24}, "mean_basin_volumes_Å3": {"Co": 10.8, "Pd": 15.3}}, "structure": {"cell": {"a": 2.688, "c": 15.078}, "sites": [["Co", "1a", 0, 0, 0], ["Co", "2h", 0.5, 0.5, 0.377], ["Pd", "1b", 0, 0, 0.5], ["Pd", "2g", 0, 0, 0.2583], ["Pd", "2h", 0.5, 0.5, 0.1193]], "relaxed_in": "r²SCAN", "starting_structure": "a calculated one from the Alexandria database"}, "ground_state": {"method": "r²SCAN", "program": "our DFT code", "energy_above_hull_meV_per_atom": 23, "magnetic_order": "ferromagnetic"}, "run_times": {"this_property": ["Our DFT code, r²SCAN single point with Bader charges (8 atoms, 784 k-points, spin-polarised): 1.7 min on 4 vCPUs (AMD EPYC)."]}}